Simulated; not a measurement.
{"formula": "SrF2", "space_group": "Fm-3m", "property": "a first look at the phonon spectrum and its stability", "method": {"name": "harmonic phonons in a learned potential, starting from the crystal as relaxed in r²SCAN", "program": "the learned potential PET-MAD", "settings": {"potential": "PET-MAD"}, "run_in": "PET-MAD", "by_quantity": ["standard entropy: PET-MAD, harmonic, on a structure that the potential relaxed and DFT didn't, at 298 K", "heat capacity: PET-MAD, harmonic, at constant volume, on a structure that the potential relaxed and DFT didn't, at 298 K", "highest phonon at Γ without LO–TO splitting: PET-MAD, harmonic, on a structure that the potential relaxed and DFT didn't"], "in_general": "The potential, and not DFT, relaxes the crystal. Force constants come from moving each atom in a supercell. A potential has no electric fields or spins, so the LO–TO splitting is missing. In PET-MAD, 14 of 217 non-magnetic crystals known at room temperature have imaginary modes, and nine in ten of the stable ones' entropies lie within 8% of measured ones (CRC Handbook; Robie and Hemingway, 1995). The potential gives the forces, and no DFT is run. Our own scripts relax the crystal, and find the force constants and frequencies at the calculated wavevectors. phonopy interpolates, and the scripts sum over its modes."}, "notes": ["Harmonic phonons in the learned potential PET-MAD, which learned r²SCAN, from moving each atom in a supercell at least 16 Å across. The potential itself relaxed the crystal, to 16.21 Å³ per atom, and every value here is for that structure, which DFT didn't relax. The potential has no electric fields, so a polar insulator's LO–TO splitting is missing, and the top of its spectrum may be too low.", "Dispersion: every mode's frequency in cm⁻¹ along three lines from Γ, in the reciprocal axes of the conventional cell, up to the wave that doubles the primitive cell. A point with * is interpolated."], "values": {"has_no_imaginary_phonon_by_a_learned_potential": true, "lowest_optical_phonon_at_Γ_(negative_if_imaginary)_by_a_learned_potential_in_cm⁻¹": 221, "highest_phonon_at_Γ_without_the_LO_shift_by_a_learned_potential_in_cm⁻¹": 285, "lowest_phonon_among_the_waves_that_double_the_cell_(negative_if_imaginary)_by_a_learned_potential_in_cm⁻¹": 95, "most_imaginary_phonon_(negative_or_0_if_there_is_none)_by_a_learned_potential_in_cm⁻¹": 0, "top_of_the_phonon_spectrum_by_a_learned_potential_in_cm⁻¹": 373, "mean_phonon_frequency_by_a_learned_potential_in_cm⁻¹": 216, "ratio_of_the_lowest_phonon_gap's_upper_edge_to_its_lower_(1_if_there_is_no_gap)_by_a_learned_potential": 1, "zero-point_energy_by_a_learned_potential_in_meV_per_atom": 40.2, "vibrational_entropy_at_298_K_by_a_learned_potential_in_J/(K·mol_of_atoms)": 27.1, "harmonic_heat_capacity_at_298_K_by_a_learned_potential_in_J/(K·mol_of_atoms)": 22.6}, "structure": {"cell": {"a": 5.791}, "sites": [["Sr", "4a", 0, 0, 0], ["F", "8c", 0.25, 0.25, 0.25]], "relaxed_in": "r²SCAN", "starting_structure": "a measured one from the Crystallography Open Database"}, "notes_on_the_results": {"notes": ["Stability: no mode is imaginary at the wavevectors that were calculated, and the interpolation finds none between them, though it can miss a weak instability to a uniform strain.", "At Γ the optical modes are at 221 (×3) and 285 (×3) cm⁻¹. The whole spectrum's top is 373 cm⁻¹.", "On the zone's boundary, where a wave doubles the cell, the lowest mode at each point is 95 cm⁻¹ at L and 128 cm⁻¹ at X. The softest has 86% of its kinetic energy on Sr and 14% on F, and moves the atoms mostly across the wavevector. Sr moves furthest.", "The spectrum has no gap wider than 6 cm⁻¹.", "The mean frequency is 216 cm⁻¹. By element it is 150 for Sr and 249 for F. At 298 K the root-mean-square displacement along one axis is 0.082 Å for Sr and 0.100 Å for F.", "The zero-point energy is 40.2 meV per atom, and the vibrational free energy, with it, is 1 meV per atom at 298 K, −112 at 600 K and −322 at 1000 K. At 298 K the entropy is 27.1 and the heat capacity at constant volume 22.6 J/(K·mol of atoms), which is 91% of 3R. These leave out anharmonicity, thermal expansion and any part of the electrons or spins.", "Along (ζ, 0, 0), ζ = 0: 0 (×3), 221 (×3), 285 (×3); ζ = 1/4*: 40 (×2), 76, 223 (×2), 273, 286 (×2), 298; ζ = 1/2: 80 (×2), 145, 209 (×2), 239, 285 (×2), 368; ζ = 3/4*: 114 (×2), 190 (×2), 193, 198, 287 (×2), 365; ζ = 1: 128 (×2), 166, 187 (×2), 219, 287 (×2), 351.", "Along (ζ, ζ, 0), ζ = 0: as above; ζ = 1/4*: 56, 61, 104, 225, 229, 271, 276, 285, 335; ζ = 1/2: 99, 124, 168, 202, 240, 244, 253, 290, 341; ζ = 3/4*: 124, 158, 166, 197, 205, 209, 277, 287, 341; ζ = 1: 128 (×2), 166, 187 (×2), 219, 287 (×2), 351.", "Along (ζ, ζ, ζ), ζ = 0: as above; ζ = 1/8*: 35 (×2), 66, 224 (×2), 277, 282 (×2), 293; ζ = 1/4: 67 (×2), 126, 227 (×2), 273 (×2), 276, 358; ζ = 3/8*: 88 (×2), 171, 234 (×2), 263 (×2), 272, 351; ζ = 1/2: 95 (×2), 191, 246 (×2), 251 (×2), 281, 317."]}, "run_times": {"this_calculation": ["The learned potential PET-MAD, relaxation, and finite-displacement phonons in a supercell (192 atoms, 18 displacements): 25 s on 4 vCPUs (AMD EPYC).", "phonopy, phonon spectrum and thermal properties from given force constants (3 atoms): 2 s on 4 vCPUs (AMD EPYC).", "phonopy, phonon dispersion from given force constants (3 atoms): 2 s on 4 vCPUs (AMD EPYC).", "Together these used 1.9 vCPU-minutes."]}}